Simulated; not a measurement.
{"step": "C2H6* → 2 CH3*", "face": "tetragonal MoSi₂(112)", "about": "Part of a network of reactions for the thermal atomic layer deposition of MoSi2 on itself. The slab was cut from the crystal at rev-vdW-DF2's lattice (a = 3.215, c = 7.867 Å), and is 8.3 Å thick, with its lowest 57% of atoms held and Si outermost. In rev-vdW-DF2 it had the lowest surface energy of 19 endings of 9 low-index faces that aren't polar, each in its smallest cell, at chemical potentials midway between those of the film's equilibria with its two neighbouring solids. In rev-vdW-DF2's tests of this slab with Cl, CO and an adatom, a finer k-mesh than the energies' moved an energy of adsorption by up to 0.02 eV (1.8%), a wider cell (where the site was the same) by 0.03 eV (2.3%), and more held layers by 0.09 eV (7.4%), where the percentages are of those energies' mean size. Its outer atoms shift off their symmetric places, in patterns that lie within 0.02 eV a cell of one another. The film is taken to be this form of the crystal, though it may grow in another, or be amorphous.", "method": "Plane-wave PAW DFT in our DFT code. rev-vdW-DF2 made the structures and vibrations, from starts that learned potentials proposed, and r²SCAN+rVV10, optB88-vdW and RPBE are single points on those structures. optB88-vdW is close kin to rev-vdW-DF2, so their agreement shows little, and RPBE has no dispersion, so it binds large fragments too weakly. A star marks what is adsorbed. Each fragment is alone in its cell on a clean face, where a film that grows is crowded and rough. Energies are electronic, with no zero-point energy unless they say so. The slab is Mo24Si60, with its lowest 48 atoms held, in a cell of 1.24 nm² by 25 Å, with a dipole correction. Its k-mesh is 2×2 shifted for structures and 3×3 for energies, which are extrapolated from a Gaussian smearing of 0.2 eV. Each energy had a search for lower electronic states. rev-vdW-DF2's also tested for a magnet, and the other methods have spin only where it found one. Wavenumbers are with the slab held still, so by the reduced mass the stretch of a bond to one of its atoms is too low, by up to about half where that atom is much the lighter. Reactants and products are each at their lowest found, and apart, from runs that aren't among those timed here. Free molecules and solids were relaxed in rev-vdW-DF2 too, in cells and meshes of their own, and each method has one cutoff for them and the slab. Atoms count as bonded within 1.22 times the sum of their covalent radii plus 0.1 Å, and hollows of different stacking aren't told apart.", "search": "The learned potential PET-MAD began 18 scans and 40 guesses with the bonds half made, and refined the lowest, which it also tried at 24 other places. Another learned potential climbed from 32 copies of the lowest tops. DFT tried 3 of the lowest paths, and a lower one may exist. Moves between sites and conformers are taken to be faster than the step. One calculator jumped between all these structures, which is the likely cause of any warning on its trajectory's energy.", "known_errors": ["Against 15 barriers of small molecules on Ru, Rh, Ir and NiAl, derived from measurements (three are those of functionals that match molecular beams, one of them RPBE), the mean absolute error was 0.41 eV (46% of the mean size) in rev-vdW-DF2, 0.50 (55%) in r²SCAN+rVV10, 0.35 (39%) in optB88-vdW and 0.16 (18%) in RPBE. On average rev-vdW-DF2 put the 7 from the gas 0.56 eV (77%) too low, the 5 splittings on the surface 0.29 eV (31%) too low and the 3 recombinations 0.28 eV (22%) too high. In rev-vdW-DF2, 29 differences between them of over 0.2 eV (0.87 on average) were 58% off, and 86% had the right sign. So rev-vdW-DF2 missed our pass mark (0.2 eV and 25%, with differences under 50% off and 85% right in sign). RPBE met it. Trends between faces are barely tested. No measured case had a halogen, a precursor or a large ligand, or was on Mo or a silicide.", "A random 162 steps were searched again on PET-MAD alone, about three times as hard and from another seed. In rev-vdW-DF2 its top was over 0.1 eV lower (about 14% of a typical barrier) in 24, and that much higher in 11. Only 10 of the lower ones were converged saddles that lead to the products, and those were at most 0.5 eV lower.", "As a test of the program alone, VASP made r²SCAN+rVV10 single points on the same structures for 1099 steps of smaller fragments without spin. Its barriers differed from our DFT code's by a mean 0.004 eV (0.6% of their mean size), and by at most 0.03."], "outcome": "The top is a saddle that was converged on DFT's forces, with a negative curvature along its mode. DFT relaxations from its two sides gave the structures before and after it. Those could stop at 0.05 eV/Å, so either may be a shelf and no true minimum.", "top_above_the_reactants_eV": {"rev-vdW-DF2": 2.14, "r²SCAN+rVV10": 2.07, "optB88-vdW": 2.15, "RPBE": 2.07, "range": "0.08 eV, 4% of their mean size (0.08 eV without RPBE)"}, "top_above_the_free_molecule_eV": {"rev-vdW-DF2": 1.9, "r²SCAN+rVV10": 1.83, "optB88-vdW": 1.86, "RPBE": 2.19, "range": "0.36 eV, 19% of their mean size (0.07 eV without RPBE)", "signs": "agree"}, "reaction_energy_eV": {"rev-vdW-DF2": -1.24, "r²SCAN+rVV10": -1.47, "optB88-vdW": -1.24, "RPBE": -1.16, "range": "0.31 eV, 24% of their mean size (0.23 eV without RPBE)", "signs": "agree"}, "rates": {"about": "By transition-state theory, at kT/h over the highest in free energy of the top and the two sides, with no tunnelling, diffusion or count of equivalent paths. Where two fragments meet, a constant is per site, and is to be multiplied by both coverages. The adsorbate's atoms vibrate harmonically on a rigid slab, with imaginary modes and those under 50 cm⁻¹ raised to that, which understates the entropy of what is loosely bound.", "°C": [200, 300, 400], "forward": {"rev-vdW-DF2_zero_point_change_to_the_top_eV": -0.13, "rev-vdW-DF2_prefactor_over_the_top_at_300_°C_per_s": "1.6e+12", "log10_rate_constant_per_s": {"rev-vdW-DF2": [-9.3, -5.4, -2.7], "r²SCAN+rVV10": [-8.5, -4.8, -2.2], "optB88-vdW": [-9.3, -5.5, -2.8], "RPBE": [-8.5, -4.8, -2.2], "range": [0.8, 0.7, 0.6], "range_without_RPBE": [0.8, 0.7, 0.6]}}, "backward": {"rev-vdW-DF2_zero_point_change_to_the_top_eV": -0.05, "rev-vdW-DF2_prefactor_over_the_top_at_300_°C_per_s": "4.9e+13", "log10_rate_constant_per_s": {"rev-vdW-DF2": [-21.8, -15.5, -11.1], "r²SCAN+rVV10": [-23.5, -16.9, -12.3], "optB88-vdW": [-21.9, -15.6, -11.2], "RPBE": [-20.3, -14.3, -10.1], "range": [3.2, 2.6, 2.2], "range_without_RPBE": [1.7, 1.4, 1.2]}}, "from_the_gas": {"about": "Of an ideal gas that is trapped at every collision, and then either leaves or takes this step, on 15 sites a nm².", "collisions_per_site_and_s_at_10_Pa": [15000.0, 13000.0, 12000.0], "log10_chance_per_collision": {"rev-vdW-DF2": [-21.0, -17.5, -14.9], "r²SCAN+rVV10": [-20.2, -16.8, -14.3], "optB88-vdW": [-20.5, -17.0, -14.5], "RPBE": [-24.1, -19.9, -17.0], "range": [3.9, 3.1, 2.7], "range_without_RPBE": [0.8, 0.7, 0.6]}}}, "in_rev-vdW-DF2": {"apart": {"C2H6*": "no bond to the slab", "CH3*": "C to 1 Si"}, "along_the_path": {"before": {"eV_against_the_top_on_the_structures_mesh": -2.11, "parting_C1–C5_Å": 1.53, "bonded": "no bond to the slab"}, "top": {"eV_against_the_top_on_the_structures_mesh": 0.0, "parting_C1–C5_Å": 2.22, "bonded": "C to 1 Si"}, "after": {"eV_against_the_top_on_the_structures_mesh": -0.55, "parting_C1–C5_Å": 3.63, "bonded": "C to 1 Si"}}, "at_the_top": {"bonds_to_the_slab_Å": {"C1–Si(s)": [2.09]}, "own_bonds_Å": {"C1–H2": 1.09, "C1–H3": 1.09, "C1–H4": 1.09, "C5–H6": 1.09, "C5–H7": 1.09, "C5–H8": 1.09}, "bader_charge_e": -0.22, "bader_charges_e": {"C1": -0.46, "H2": 0.07, "H3": 0.06, "H4": 0.06, "C5": -0.06, "H6": 0.04, "H7": 0.04, "H8": 0.04}, "work_function_eV": {"clean": 4.58, "with_it": 4.05}, "moment_of_the_cell_μB": 0.63, "largest_move_of_a_slab_atom_Å": 0.09, "wavenumbers_cm-1": "746i 43 62 79 168 179 192 217 589 594 847 909 912 931 1336 1342 1382 1384 2972 3015 3136 3139 3175 3175", "structure_Å": "C1 0.00 0.00 2.18; H2 -0.70 -0.83 2.30; H3 -0.37 1.02 2.31; H4 1.06 -0.18 2.38; C5 -0.17 -0.09 4.39; H6 -1.23 0.09 4.52; H7 0.51 0.72 4.66; H8 0.18 -1.10 4.58; Si(s) 0.05 -0.06 0.09"}}, "notes": ["In RPBE the reactant lies above the free molecule at this structure, so that method's rates here mean little.", "No barrier was sought between the gas and its adsorbed state."], "run_times": ["a search for a fragment's poses with the learned potential PET-MAD (92 atoms): 138 s on 16 vCPUs (AMD EPYC).", "a search for a step's saddles with the learned potential PET-MAD (92 atoms): 1,948 s on 16 vCPUs (Intel Xeon).", "rev-vdW-DF2 search for a saddle and its ends in our DFT code, with the learned potential PET-MAD choosing the steps, 3 runs (92 atoms): 792 to 1,045 s each on 16 vCPUs (AMD EPYC).", "rev-vdW-DF2 relaxation of a slab in our DFT code (84 atoms): 23 s on 16 vCPUs (AMD EPYC).", "rev-vdW-DF2 single point on a slab in our DFT code, with a search for lower electronic states, 4 runs (84 to 92 atoms): 16 to 443 s each on 16 vCPUs (AMD EPYC).", "r²SCAN+rVV10 single point on a slab in our DFT code, with a search for lower electronic states, 3 runs (84 to 92 atoms): 92 to 272 s each on 16 vCPUs (AMD EPYC).", "optB88-vdW single point on a slab in our DFT code, with a search for lower electronic states, 3 runs (84 to 92 atoms): 29 to 247 s each on 16 vCPUs (AMD EPYC).", "RPBE single point on a slab in our DFT code, with a search for lower electronic states, 3 runs (84 to 92 atoms): 41 to 233 s each on 16 vCPUs (AMD EPYC).", "searches for saddles and their ends with a learned potential, and not DFT (92 atoms): 37 s on one shared H100.", "rev-vdW-DF2 force constants of an adsorbate by finite differences in our DFT code, 4 runs (92 atoms): 422 to 746 s each on 16 vCPUs (AMD EPYC)."]}